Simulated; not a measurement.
{"material": "amorphous SiO₂/largely crystalline HfO₂ with an oxide layer of 50% Pr and 50% W", "family": "dipole layers between amorphous silica and largely crystalline hafnia", "design": {"dopant": "Pr", "codopant": "W", "share": 50}, "added_cations_1e14_per_cm2": {"Pr": 3.63, "W": 3.63}, "method": "Learned potentials made this structure. NEP89 quenched the two films, and PET-MAD relaxed them, and then, with every mass set to 25 u, melted the middle of the stack at 5000 K, held it at 3200 K for 4.5 ps, cooled it to 1400 K in 9 ps and then to 100 K, and relaxed it. r²SCAN in our DFT code at 500 eV (PAW, Γ point, dipole correction) then relaxed it for up to 12 steps, towards 0.12 eV/Å. Atoms tagged 0 stayed where the potentials put them, and those tagged 2 moved as one body. The undoped stacks' and crystalline oxides' values were calculated beforehand in our DFT code, with the same PAW files. A threshold shift is the vacuum step of a blank, which is the same stack with a layer of HfO₂, less this stack's. The learned potential is poor for open 4f shells, so it melted La in place of Pr, and only the DFT relaxation tells the two apart. There Pr is trivalent, with its 4f electrons held in the core, so their levels are left out of the gap.", "check_against_measurements": "This method missed its check: for six elements, differences between mean shifts were 0.32 V off, where 0.25 was allowed and predicting no change gives 0.44. That supports a large change's direction, and not its size. The other quantities are unchecked. No measured shift was compared for Pr. No measured shift was compared for W.", "limits": "There is no silicon channel, gate metal or fixed charge, and the layer was put at the interface by hand. The potentials have no explicit long-range electrostatics. PET-MAD's energies favour large dipoles more than r²SCAN's do, so it probably exaggerates differences between layers. The slab's free faces can set its gap. The melt's height is fixed by an assumed volume for each oxide, which the added thickness mostly repeats.", "note": "This is one small glass. Its step scatters from glass to glass by 0.6 to 1.2 V, depending on the layer, so only the mean of many is a prediction. A state's shares are as our DFT code divides it among the atoms, and another division would give other shares.", "caution": "Some of these results are doubtful; see the notes after them.", "zero_of_the_shifts": "The blank only adds HfO₂ to HfO₂, which should shift nothing, yet its vacuum step lies 0.26 ± 0.05 V from that of the stack with no layer, for an unknown cause. So the zero of these shifts is unsure by about that much, and those from the blank were mostly more negative than the measured ones.", "threshold_shift_of_all_cells_V": {"mean": -0.408, "standard_error": 0.081, "cells": 127, "mean_from_the_stack_with_no_layer": -0.145}, "r2SCAN": {"vacuum_step_hafnia_less_silica_eV": -1.399, "slab_gap_eV": 3.37, "highest_filled_state_shares": {"O": 0.95, "Si": 0.0, "Hf": 0.05, "W": 0.0, "Pr": 0.0}, "lowest_empty_state_shares": {"O": 0.4, "Si": 0.02, "Hf": 0.01, "W": 0.55, "Pr": 0.02}, "threshold_shift_V": 0.254, "largest_force_left_eV_per_angstrom": 0.071, "dopants": {"Pr": {"effective_coordination_number": 4.78, "oxygen_bond_angstrom": 2.388, "share_of_its_oxygens_on_Si": 0.24, "share_of_its_oxygens_on_Hf": 0.29}, "W": {"effective_coordination_number": 4.41, "oxygen_bond_angstrom": 1.828, "share_of_its_oxygens_on_Si": 0.16, "share_of_its_oxygens_on_Hf": 0.47}}, "Si_O_Si_bridges": 43, "oxygens_on_one_Si": 10, "O_O_bonds": 0}, "structure_from_the_learned_potentials": {"cell_angstrom": [10.5, 10.5, 30.0], "elements": "O O O O O O O O O Si O O Si Si O Si Si Si O O O O O O O Si O O O O O Si O O O O O O O O O O Si Si Si O Si O O O Si O O O Si Si O O Si Si Si O Si O Si Si O O Si O Si Si O Hf O O Hf Hf Hf O O Hf Hf O O O O Hf O O O O Hf Hf Hf Hf Hf O O O O Hf Hf O O O Hf O Hf O O O Hf Hf O O Hf O O Hf O Hf O O O Hf Hf O O O O O O Hf O O O O O O O O O O W O O O Pr O O O Pr O W O O O W W O O O Pr O O O Pr O O", "tags": "01101110110101000101001000100111001000011100110111111101000100000100111121112212122111121122111111222112222212221121222222121221111122122212111111111111111111111111111111", "positions_angstrom": [[2.528, 2.356, 7.706], [3.235, 8.704, 10.557], [9.103, 0.171, 10.548], [9.384, 2.866, 5.433], [8.719, 8.543, 13.667], [1.02, 4.267, 11.415], [4.193, 9.456, 17.337], [5.701, 1.542, 8.091], [5.117, 1.921, 10.656], [1.919, 8.091, 9.825], [9.777, 0.232, 5.702], [1.406, 6.794, 10.638], [1.121, 2.605, 8.48], [8.343, 1.524, 11.01], [4.651, 5.591, 5.163], [5.046, 5.304, 8.317], [5.757, 1.38, 6.478], [9.78, 9.454, 9.721], [10.267, 6.33, 7.518], [7.166, 1.158, 12.106], [6.161, 8.542, 7.821], [0.676, 4.146, 8.323], [4.702, 10.314, 12.159], [8.3, 8.687, 6.151], [2.06, 7.514, 8.304], [2.782, 2.344, 6.087], [0.962, 6.217, 13.11], [6.246, 7.569, 5.378], [6.214, 5.723, 7.286], [9.267, 8.058, 10.33], [0.895, 9.348, 9.883], [1.688, 5.678, 11.75], [2.756, 3.814, 5.399], [6.211, 10.37, 6.004], [7.556, 2.287, 9.801], [10.495, 1.789, 7.638], [9.468, 9.701, 8.157], [2.093, 6.323, 5.994], [4.251, 1.66, 5.865], [5.833, 8.787, 10.375], [1.134, 2.112, 10.012], [7.277, 6.777, 9.476], [6.706, 8.83, 6.324], [8.045, 3.649, 6.019], [4.601, 8.856, 11.404], [2.588, 1.496, 15.858], [3.29, 5.213, 5.982], [4.717, 7.742, 12.567], [9.498, 2.512, 11.601], [4.773, 6.65, 9.189], [5.531, 1.282, 12.091], [5.566, 4.015, 9.153], [10.076, 6.912, 18.097], [3.289, 5.548, 12.028], [1.117, 7.121, 7.033], [1.171, 7.002, 17.982], [1.428, 1.684, 5.438], [7.371, 4.934, 5.191], [9.78, 4.975, 8.285], [0.634, 2.691, 11.459], [6.162, 5.963, 5.68], [6.855, 2.518, 6.043], [9.676, 9.382, 6.586], [8.59, 4.231, 7.459], [10.389, 1.69, 6.007], [6.026, 7.71, 9.181], [3.717, 4.89, 7.512], [0.492, 8.458, 6.341], [4.198, 6.307, 13.168], [9.361, 5.369, 9.772], [5.982, 2.467, 9.389], [8.552, 6.606, 10.446], [3.542, 9.121, 24.837], [1.418, 1.378, 20.672], [1.695, 6.824, 16.478], [5.382, 9.366, 19.691], [1.792, 2.72, 24.407], [1.793, 7.969, 24.404], [8.179, 2.636, 18.918], [7.044, 6.68, 24.773], [3.505, 8.037, 20.721], [3.542, 5.305, 23.306], [5.293, 7.968, 24.405], [1.738, 5.787, 18.974], [6.94, 5.636, 21.21], [9.894, 8.971, 16.169], [7.471, 8.115, 21.103], [0.046, 0.056, 23.306], [5.378, 2.998, 20.351], [7.414, 7.023, 18.92], [0.04, 3.871, 24.83], [5.291, 9.436, 23.017], [8.586, 8.231, 17.564], [5.646, 7.378, 20.719], [5.428, 1.015, 20.56], [8.868, 9.539, 20.743], [2.516, 2.168, 17.664], [3.409, 0.368, 21.065], [0.043, 6.681, 24.773], [3.544, 1.431, 24.779], [1.793, 4.184, 23.015], [3.336, 9.578, 19.263], [0.396, 4.136, 19.341], [8.795, 9.439, 23.013], [1.795, 1.458, 22.825], [8.796, 6.71, 22.819], [8.792, 2.718, 24.4], [0.044, 9.123, 24.831], [4.064, 4.251, 19.674], [7.04, 3.869, 24.826], [5.289, 1.456, 22.819], [7.044, 1.429, 24.77], [8.734, 6.345, 20.623], [1.769, 6.966, 20.771], [5.292, 6.707, 22.821], [0.087, 0.022, 21.237], [5.291, 2.719, 24.4], [8.792, 4.188, 23.012], [8.798, 1.46, 22.817], [0.042, 5.304, 23.305], [1.795, 6.706, 22.821], [7.043, 0.053, 23.304], [10.123, 2.346, 19.929], [3.543, 3.872, 24.832], [1.789, 8.239, 18.826], [7.042, 5.305, 23.304], [3.543, 0.054, 23.31], [0.161, 5.376, 21.104], [5.222, 5.764, 16.479], [9.448, 0.798, 14.461], [1.81, 0.565, 18.9], [2.226, 3.146, 19.93], [1.796, 9.433, 23.013], [8.794, 7.971, 24.401], [3.86, 3.625, 17.762], [3.542, 6.68, 24.776], [0.043, 1.43, 24.776], [5.29, 4.186, 23.01], [10.207, 7.863, 20.765], [7.043, 9.121, 24.83], [3.322, 5.462, 21.149], [6.792, 4.009, 17.838], [7.685, 6.577, 16.514], [5.158, 6.009, 19.144], [9.887, 9.58, 14.473], [0.872, 3.37, 17.526], [7.629, 3.883, 14.88], [3.148, 6.63, 14.373], [5.436, 3.482, 15.255], [8.836, 2.248, 17.251], [6.929, 9.36, 17.015], [5.588, 1.155, 16.173], [7.811, 6.099, 14.052], [8.915, 9.663, 18.832], [5.663, 0.052, 17.527], [1.347, 1.976, 12.698], [4.887, 2.024, 13.364], [2.03, 4.197, 14.975], [6.474, 5.756, 17.686], [1.466, 5.823, 14.888], [1.042, 9.427, 13.834], [4.276, 0.999, 18.707], [7.202, 0.287, 21.213], [9.763, 3.03, 15.414], [5.436, 5.434, 13.692], [6.742, 1.144, 18.788], [8.9, 4.584, 19.317], [2.761, 0.695, 13.816], [10.177, 5.486, 15.158], [8.214, 6.182, 11.927]]}, "structure_after_r2SCAN": {"cell_angstrom": [10.5, 10.5, 30.0], "elements": "O O O O O O O O O Si O O Si Si O Si Si Si O O O O O O O Si O O O O O Si O O O O O O O O O O Si Si Si O Si O O O Si O O O Si Si O O Si Si Si O Si O Si Si O O Si O Si Si O Hf O O Hf Hf Hf O O Hf Hf O O O O Hf O O O O Hf Hf Hf Hf Hf O O O O Hf Hf O O O Hf O Hf O O O Hf Hf O O Hf O O Hf O Hf O O O Hf Hf O O O O O O Hf O O O O O O O O O O W O O O Pr O O O Pr O W O O O W W O O O Pr O O O Pr O O", "tags": "01101110110101000101001000100111001000011100110111111101000100000100111121112212122111121122111111222112222212221121222222121221111122122212111111111111111111111111111111", "positions_angstrom": [[2.528, 2.356, 7.706], [3.218, 8.687, 10.562], [9.066, 0.14, 10.55], [9.384, 2.866, 5.433], [8.736, 8.643, 13.666], [0.993, 4.248, 11.483], [3.733, 9.542, 17.352], [5.701, 1.542, 8.091], [5.098, 1.926, 10.654], [1.907, 8.07, 9.83], [9.777, 0.232, 5.702], [1.419, 6.748, 10.619], [1.121, 2.605, 8.48], [8.324, 1.502, 11.018], [4.651, 5.591, 5.163], [5.046, 5.304, 8.317], [5.757, 1.38, 6.478], [9.767, 9.438, 9.723], [10.267, 6.33, 7.518], [7.128, 1.148, 12.107], [6.161, 8.542, 7.821], [0.676, 4.146, 8.323], [4.654, 10.324, 12.18], [8.3, 8.687, 6.151], [2.06, 7.514, 8.304], [2.782, 2.344, 6.087], [0.905, 6.281, 13.09], [6.246, 7.569, 5.378], [6.214, 5.723, 7.286], [9.266, 8.034, 10.313], [0.88, 9.326, 9.901], [1.66, 5.672, 11.777], [2.756, 3.814, 5.399], [6.211, 10.37, 6.004], [7.547, 2.277, 9.811], [10.495, 1.789, 7.638], [9.468, 9.701, 8.157], [2.093, 6.323, 5.994], [4.251, 1.66, 5.865], [5.807, 8.771, 10.404], [1.141, 2.118, 10.012], [7.268, 6.784, 9.455], [6.706, 8.83, 6.324], [8.045, 3.649, 6.019], [4.566, 8.863, 11.425], [1.865, 1.607, 15.909], [3.29, 5.213, 5.982], [4.656, 7.767, 12.611], [9.506, 2.462, 11.602], [4.766, 6.648, 9.189], [5.49, 1.28, 12.091], [5.567, 4.014, 9.154], [9.698, 7.001, 17.941], [3.254, 5.542, 12.105], [1.117, 7.121, 7.033], [0.793, 7.094, 17.952], [1.428, 1.684, 5.438], [7.371, 4.934, 5.191], [9.78, 4.975, 8.285], [0.638, 2.662, 11.468], [6.162, 5.963, 5.68], [6.855, 2.518, 6.043], [9.676, 9.382, 6.586], [8.59, 4.231, 7.459], [10.389, 1.69, 6.007], [6.012, 7.715, 9.188], [3.717, 4.89, 7.512], [0.492, 8.458, 6.341], [4.135, 6.344, 13.234], [9.345, 5.355, 9.77], [5.978, 2.465, 9.393], [8.53, 6.595, 10.434], [3.033, 9.245, 24.858], [0.928, 1.473, 20.685], [1.484, 6.924, 16.511], [4.901, 9.491, 19.682], [1.284, 2.844, 24.428], [1.285, 8.094, 24.426], [7.792, 2.697, 18.801], [6.536, 6.804, 24.795], [3.02, 8.164, 20.756], [3.033, 5.43, 23.328], [4.784, 8.093, 24.427], [1.296, 5.892, 19.003], [6.415, 5.739, 21.221], [9.572, 9.173, 16.256], [6.942, 8.206, 21.091], [-0.462, 0.18, 23.327], [4.865, 3.109, 20.37], [7.093, 7.082, 18.88], [-0.468, 3.995, 24.852], [4.783, 9.56, 23.039], [8.192, 8.344, 17.551], [5.118, 7.475, 20.771], [4.941, 1.139, 20.566], [8.356, 9.632, 20.757], [2.086, 2.26, 17.714], [2.924, 0.477, 21.089], [-0.465, 6.806, 24.794], [3.035, 1.555, 24.801], [1.285, 4.309, 23.036], [2.863, 9.685, 19.275], [-0.056, 4.254, 19.393], [8.286, 9.564, 23.035], [1.286, 1.582, 22.846], [8.287, 6.835, 22.84], [8.284, 2.842, 24.421], [-0.465, 9.247, 24.852], [3.582, 4.384, 19.7], [6.531, 3.993, 24.848], [4.781, 1.581, 22.84], [6.535, 1.554, 24.792], [8.217, 6.417, 20.631], [1.277, 7.087, 20.785], [4.784, 6.832, 22.843], [-0.426, 0.133, 21.259], [4.782, 2.843, 24.422], [8.284, 4.312, 23.033], [8.29, 1.584, 22.839], [-0.466, 5.429, 23.326], [1.287, 6.831, 22.843], [6.534, 0.177, 23.326], [9.671, 2.433, 19.896], [3.034, 3.996, 24.854], [1.331, 8.337, 18.845], [6.533, 5.429, 23.326], [3.034, 0.178, 23.332], [-0.313, 5.484, 21.129], [4.797, 5.756, 16.468], [9.367, 0.93, 14.448], [1.342, 0.66, 18.927], [1.755, 3.251, 19.997], [1.287, 9.558, 23.034], [8.286, 8.096, 24.423], [3.39, 3.73, 17.844], [3.034, 6.804, 24.798], [-0.466, 1.554, 24.798], [4.782, 4.31, 23.032], [9.67, 7.943, 20.736], [6.535, 9.245, 24.852], [2.851, 5.616, 21.175], [6.47, 4.118, 17.706], [7.192, 6.754, 16.448], [4.752, 6.123, 19.122], [9.81, 9.717, 14.556], [0.464, 3.509, 17.573], [7.696, 3.992, 14.782], [3.058, 6.669, 14.42], [5.572, 3.536, 15.151], [8.48, 2.32, 17.154], [6.489, 9.498, 17.013], [5.018, 1.246, 16.15], [7.816, 6.22, 14.055], [8.44, 9.759, 18.85], [5.198, 0.146, 17.527], [1.377, 1.924, 12.679], [4.869, 2.044, 13.373], [1.785, 4.273, 15.008], [6.05, 5.862, 17.653], [1.336, 5.936, 14.893], [1.029, 9.535, 14.089], [3.805, 1.1, 18.713], [6.699, 0.391, 21.229], [9.788, 3.111, 15.464], [5.403, 5.506, 13.766], [6.273, 1.265, 18.756], [8.456, 4.657, 19.331], [2.724, 0.794, 14.005], [10.022, 5.674, 15.12], [8.16, 6.193, 11.91]]}, "notes_on_the_results": {"known_limit": "Where our DFT code holds a lanthanide's 4f shell in the core, it uses pslibrary's PAW files with an added f projector. That projector was set by agreement with VASP, so a repeat in VASP isn't wholly independent. "}, "run_times": ["melt and quench of 2 cells with the learned potential PET-MAD, 64 runs (170 atoms): 2,576 to 5,684 s each on 4 vCPUs (AMD EPYC, Intel Xeon).", "r²SCAN relaxation in our DFT code, 128 runs (170 atoms): 158 to 1,750 s each on 16 vCPUs (AMD EPYC, Intel Xeon).", "HSE06 single point in our DFT code, 4 runs (170 atoms): 580 to 999 s each on 16 vCPUs (AMD EPYC, Intel Xeon)."]}